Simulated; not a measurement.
{"formula": "YPdZn", "space_group": "Pnma", "property": "relaxed structure and formation energy", "method": {"name": "r²SCAN", "program": "dft", "known_error": "On alloys and other crystals with few anions or none in our tests, it missed measured formation enthalpies by 0.05 eV per atom and volumes by 1.5% on average."}, "notes": ["The hull is built from a list of measured and predicted phases of these elements, in the same method. Most of those were relaxed by a learned potential and then loosely by DFT, which in a few left the potential's cell as it was.", "In our tests the cohesive energies of 22 transition metals missed by 0.4 eV per atom on average, and a compound carries its elements' errors in proportion.", "The states at the Fermi level are averaged over about 0.1 eV."], "values": {"formation_energy_eV_per_atom": -0.771, "energy_above_hull_meV_per_atom": 0, "cohesive_energy_eV_per_atom": 4.0, "band_gap_eV": 0.0, "states_at_fermi_level_per_eV_per_atom": 0.47, "unenhanced_sommerfeld_coefficient_mJ_per_K2_per_mol_of_atoms": 1.1, "density_g_per_cm3": 7.44, "volume_Å3_per_atom": 19.4, "magnetic_order": "none", "dimensions_of_bonding": 3, "is_polar": false, "nearest_neighbours_Å": {"Pd–Zn": 2.64, "Y–Pd": 2.88}, "neighbours": {"Y": "5 Pd (1 at 2.88, 2 at 2.94 and 2 at 3.00 Å), 6 Zn at 3.10 to 3.51 Å and 2 Y at 3.62 Å", "Pd": "4 Zn (2 at 2.64, 1 at 2.69 and 1 at 2.71 Å) and 5 Y (1 at 2.88, 2 at 2.94 and 2 at 3.00 Å)", "Zn": "4 Pd (2 at 2.64, 1 at 2.69 and 1 at 2.71 Å), 2 Zn at 3.02 Å and 6 Y at 3.10 to 3.51 Å [distorted cuboctahedron]"}, "lowest_mixture_of_other_formulas": [{"formula": "Y2Pd2Zn3", "space_group": "C2/m", "share_of_atoms": 0.778, "formation_energy_eV_per_atom": -0.677, "structure_is_from": "Alexandria"}, {"formula": "YPd", "space_group": "Cmcm", "share_of_atoms": 0.222, "formation_energy_eV_per_atom": -0.921, "structure_is_from": "the Materials Project"}], "energy_above_that_mixture_meV_per_atom": -40}, "structure": {"cell": {"a": 6.978, "b": 4.13, "c": 8.08}, "sites": [["Y", "4c", 0.0444, 0.25, 0.1908], ["Pd", "4c", 0.2549, 0.25, 0.8836], ["Zn", "4c", 0.1387, 0.25, 0.5656]], "relaxed_in": "r²SCAN", "before_relaxation": {"source": "a calculated one from the Materials Project", "space_group": "Pnma", "cell": {"a": 7.009, "b": 4.088, "c": 8.145}, "sites": [["Y", "4c", 0.0461, 0.25, 0.1905], ["Pd", "4c", 0.2529, 0.25, 0.8827], ["Zn", "4c", 0.1371, 0.25, 0.5651]]}}, "notes_on_the_results": {"notes": ["DFT reaches this structure both by itself and after a learned potential has taken the relaxation's first steps. No distortion of lower symmetry was looked for, except any that an order of spins or orbitals brings, so the crystal may be unstable against one.", "The formation energy is relative to hcp Y (ferromagnetic in r²SCAN, unlike the real metal; the moments lower it by about 40 meV per atom), fcc Pd (ferromagnetic in r²SCAN, unlike the real metal; the moments lower it by about 10 meV per atom) and hcp Zn.", "Another structure of this formula, one from the Materials Project in space group P-62m, lies 14 meV per atom above the crystal.", "The relaxed crystal is itself among the listed phases, one from the Materials Project, and the Materials Project or the COD lists a sample in its space group.", "No lower state came from starting with parallel or opposed spins."]}, "run_times": {"relaxation_and_ground_state": ["r²SCAN single point, 8 runs (12 atoms): from 8 s (144 k-points, light settings) to 63 s (144 k-points, spin-polarised, light settings) on 4 vCPUs (AMD EPYC), summing to 4.4 min.", "r²SCAN single point, 4 runs: from 7 s (12 atoms, 400 k-points) to 47 s (24 atoms, 72 k-points, spin-polarised, light settings) on 16 vCPUs, summing to 97 s.", "r²SCAN relaxation, 2 runs (12 atoms, 168 k-points): 25 s (7 steps) and 54 s (15 steps) on 16 vCPUs (AMD EPYC).", "r²SCAN relaxation (12 atoms, 60 k-points, 4 steps): 20 s on 4 vCPUs (AMD EPYC).", "r²SCAN single point with band energies (12 atoms, 200 k-points, bands at 184 k-points): 14 s on 16 vCPUs (AMD EPYC).", "Together these used 70 vCPU-minutes."]}}